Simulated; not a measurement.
{"material": "Pa-3 CuS₂(110) on Cmmm Nb₅B₆(010)", "family": "joints between two conductors", "design": {"substrate": "Nb5B6", "film": "CuS2", "fit": 1}, "method": "One abrupt interface between two stoichiometric slabs in vacuum, at 0 K, with the film strained to the substrate. Indices are on the axes of each space group's standard setting. Each crystal was relaxed beforehand in r²SCAN+rVV10 in VASP. The learned potential PET-MAD ranked its faces and endings, and with D3 chose the arrangement, and but for magnetic metals and some other magnets set the film's thinning and inner displacements and each slab's far face, which DFT holds as they are. r²SCAN+rVV10 in our DFT code (PAW, 480 eV, dipole correction) relaxed up to 6 Å on each side of the interface, and the same atoms of each slab alone, for up to three pairs of endings. The values are those of the pair with the highest work of separation less the cost of its two cuts, which is the potential's less what the bare slabs gain in DFT.", "check_against_measurements": {"summary": "The works were compared with published values for 30 pairs. The 6 pairs of solid elements, whose values rest on estimated surface energies, were 0.27 J/m² off (root mean square), but the 24 of a metal on a carbide, nitride or boride, mostly measured as liquid drops and then raised by 28% (the median by which the solid metals' calculated surface energies exceed their liquids' measured surface tensions), were 1.3 J/m² too high on average, and their differences hardly beat predicting none (1.15 against 1.26 J/m²). The work functions of 41 faces, nearly all of elements, were 0.31 eV off, and 0.11 eV too low on average. Works between other compounds, and the distance, are unchecked. About a fifth of the library was added after this comparison: most of its magnets, ordered alloys and semimetals, every crystal of over 24 atoms, and those with Pr, Nd or a noble gas.", "properties": {"work of separation": {"bar": "missed, with an error in a change of 1.18 J/m², against a bar of 0.45 and 1.44 for predicting no change", "least_change_taken_as_resolved": "1.45 J/m²"}, "contact potential": {"bar": "missed, with an error in a change of 0.41 eV, against a bar of 0.30 and 0.82 for predicting no change", "least_change_taken_as_resolved": "0.45 eV"}}}, "warnings": ["Nothing tests how far the two crystals would react in time, or whether this interface could be grown. Other faces, endings or oxygen contents can give very different values."], "caution": "Some of these results are doubtful; see the notes after them.", "substrate": {"formula": "Nb5B6", "space_group": "Cmmm", "lattice_lengths_A": [3.152, 22.757, 3.299], "face": "(010)", "cells_in_the_ending": 1, "outer_planes_before_relaxing": "Nb, B at 0.7 Å, B at 1.8 Å, Nb at 2.5 Å", "on_the_relaxed_bare_face": "each element's outermost atom lies at a depth of 0.0 Å for Nb and 0.8 Å for B", "bare_work_function_eV": 4.08}, "film": {"formula": "CuS2", "space_group": "Pa-3", "lattice_lengths_A": [5.761, 5.761, 5.761], "face": "(110)", "cells_in_the_ending": 1, "outer_planes_before_relaxing": "S, Cu₂S₂ at 0.8 Å, S at 1.6 Å, S at 2.0 Å", "on_the_relaxed_bare_face": "each element's outermost atom lies at a depth of 0.0 Å for S and 1.1 Å for Cu", "note": "The lattice lengths are the unstrained crystal's, and the bare levels the strained film's.", "bare_work_function_eV": 5.44}, "fit": "2 cells of CuS₂(110) on 9 of Nb₅B₆(010), with [1-1-1] along [001], in 93.6 Å² and 270 atoms; the film is strained by +0.5% and −0.8% in the plane and +0.4% along its normal", "values": {"work_of_separation_J_per_m2": 3.99, "shortest_distance_across_A": 2.0, "contact_potential_eV": 1.36}, "standard_errors": {}, "definitions": {"work_of_separation_J_per_m2": "The energy to part the interface into two relaxed slabs, with the film still strained.", "shortest_distance_across_A": "The shortest distance between an atom of the substrate and one of the film.", "contact_potential_eV": "The film's work function less the substrate's, on the bare faces that join."}, "search": ["the learned potential PET-MAD, with D3's dispersion, relaxed 32 placings of 2 pairs of endings, and has a work of separation of 4.11 J/m² for this one", "Nb₅B₆ ends, before relaxing and in one cell of its face, in Nb, B at 0.7 Å, B at 1.8 Å, Nb at 2.5 Å", "CuS₂ ends, before relaxing and in one cell of its face, in S, Cu₂S₂ at 0.8 Å, S at 1.6 Å, S at 2.0 Å"], "other_endings": ["in the same DFT with Nb₅B₆ ending in Nb, B at 0.7 Å, B at 1.7 Å, Nb at 2.6 Å, which ranks 0.19 J/m² behind: contact potential +1.34 eV and work of separation 3.81 J/m², with a bare work function of 4.10 eV for Nb₅B₆ and S–B nearest across (its joined cell's furthest atom, of S, moved 1.94 Å; less sure, for a rearranged joined cell and the start of a reaction or of mixing)"], "bonding": "shortest distance across 2.00 Å (S–B, the film's atom first); contacts within 1.17 times their covalent radii and 0.7 Å of both atoms' shortest: S–B 3.2 per nm² at 2.00–2.07 Å, S–Nb 26.7 per nm² at 2.46–2.97 Å, Cu–Nb 4.3 per nm² at 2.99–3.11 Å", "structure": {"cell_A": [[0.0, 9.898, 0.0], [-9.455, -3.299, 0.0], [0.0, 0.0, 48.0]], "symbols": "Nb B B Nb B B Nb Nb B B Nb Nb B B Nb B B Nb Nb B B Nb Nb B B Nb B B Nb Nb B B Nb Nb B B Nb B B Nb Nb B B Nb Nb B B Nb B B Nb Nb B B Nb Nb B B Nb B B Nb Nb B B Nb Nb B B Nb B B Nb Nb B B Nb Nb B B Nb B B Nb Nb B B Nb Nb B B Nb B B Nb Nb B B Nb Nb B B Nb B B Nb Nb B B Nb Nb B B Nb B B Nb Nb B B Nb Nb B B Nb B B Nb Nb B B Nb Nb B B Nb B B Nb Nb B B Nb Nb B B Nb B B Nb Nb B B Nb Nb B B Nb B B Nb Nb B B Nb Nb B B Nb B B Nb Nb B B Nb Nb B B Nb B B Nb Nb B B Nb Nb B B Nb B B Nb Nb B B Nb S Cu Cu S S S S Cu Cu S S S S Cu Cu S S S S Cu Cu S S S S Cu Cu S S S S Cu Cu S S S S Cu Cu S S S S Cu Cu S S S S Cu Cu S S S S Cu Cu S S S S Cu Cu S S S S Cu Cu S S S", "substrate_atoms": 198, "positions_from_the_learned_potential_A": [[-4.73, -0.0, 6.92], [-6.31, 1.65, 7.62], [-4.73, 1.65, 8.56], [-6.31, -0.0, 9.46], [-4.73, 1.65, 10.36], [-3.15, 1.65, 11.32], [-4.73, 0.0, 12.05], [-6.3, 1.65, 13.87], [-4.73, 0.0, 14.62], [-3.15, 0.0, 15.66], [-4.73, 1.65, 16.41], [-6.3, 0.0, 18.23], [-4.73, 1.65, 18.97], [-6.3, 1.65, 19.93], [-4.73, 0.0, 20.83], [-3.15, 1.65, 21.73], [-4.73, 1.65, 22.69], [-6.3, -0.0, 23.41], [-4.72, 1.63, 25.22], [-6.27, 0.02, 26.03], [-4.66, 0.0, 26.97], [-6.2, 1.62, 27.81], [-4.73, 3.3, 6.92], [-6.31, 4.94, 7.62], [-4.73, 4.95, 8.56], [-6.31, 3.3, 9.46], [-4.73, 4.95, 10.36], [-3.15, 4.95, 11.32], [-4.73, 3.3, 12.05], [-6.3, 4.95, 13.87], [-4.73, 3.3, 14.62], [-3.15, 3.3, 15.66], [-4.73, 4.95, 16.41], [-6.3, 3.3, 18.23], [-4.73, 4.95, 18.97], [-6.3, 4.95, 19.93], [-4.73, 3.3, 20.83], [-3.15, 4.95, 21.73], [-4.73, 4.95, 22.69], [-6.3, 3.3, 23.4], [-4.74, 4.97, 25.24], [-6.31, 3.29, 25.97], [-4.75, 3.29, 26.81], [-6.21, 4.86, 27.82], [-4.73, 6.6, 6.92], [-6.31, -1.65, 7.62], [-4.73, 8.25, 8.56], [-6.31, 6.6, 9.46], [-4.73, -1.65, 10.36], [-3.15, 8.25, 11.32], [-4.73, 6.6, 12.05], [-6.3, -1.65, 13.87], [-4.73, 6.6, 14.62], [-3.15, 6.6, 15.66], [-4.73, -1.65, 16.41], [-6.3, 6.6, 18.23], [-4.73, 8.25, 18.97], [-6.3, -1.65, 19.93], [-4.73, 6.6, 20.83], [-3.15, 8.25, 21.73], [-4.73, -1.65, 22.69], [-6.3, 6.6, 23.42], [-4.71, 8.24, 25.29], [-6.29, 6.59, 26.07], [-4.73, 6.6, 26.94], [-6.28, -1.52, 27.83], [-1.58, -0.0, 6.92], [-3.15, 1.65, 7.62], [-1.58, 1.65, 8.56], [-3.16, -0.0, 9.46], [-1.58, 1.65, 10.36], [-0.0, 1.65, 11.32], [-1.58, 0.0, 12.05], [-3.15, 1.65, 13.87], [-1.58, 0.0, 14.62], [-0.0, 0.0, 15.66], [-1.58, 1.65, 16.41], [-3.15, 0.0, 18.23], [-1.58, 1.65, 18.97], [-3.15, 1.65, 19.93], [-1.58, 0.0, 20.83], [-0.0, 1.65, 21.73], [-1.58, 1.65, 22.69], [-3.15, -0.01, 23.41], [-1.58, 1.65, 25.24], [-3.14, 0.0, 26.05], [-1.56, 0.05, 26.88], [-3.22, 1.76, 27.82], [-1.58, 3.3, 6.92], [-3.15, 4.94, 7.62], [-1.58, 4.95, 8.56], [-3.16, 3.3, 9.46], [-1.58, 4.95, 10.36], [-0.0, 4.95, 11.32], [-1.58, 3.3, 12.05], [-3.15, 4.95, 13.87], [-1.58, 3.3, 14.62], [-0.0, 3.3, 15.66], [-1.58, 4.95, 16.41], [-3.15, 3.3, 18.23], [-1.58, 4.95, 18.97], [-3.15, 4.95, 19.93], [-1.58, 3.3, 20.83], [-0.0, 4.95, 21.73], [-1.58, 4.95, 22.69], [-3.15, 3.3, 23.39], [-1.59, 4.95, 25.25], [-3.17, 3.3, 25.96], [-1.63, 3.3, 26.9], [-3.22, 4.85, 27.8], [-1.58, 6.6, 6.92], [-3.15, 8.24, 7.62], [-1.58, 8.25, 8.56], [-3.16, 6.6, 9.46], [-1.58, 8.25, 10.36], [-0.0, 8.25, 11.32], [-1.58, 6.6, 12.05], [-3.15, 8.25, 13.87], [-1.58, 6.6, 14.62], [-0.0, 6.6, 15.66], [-1.58, 8.25, 16.41], [-3.15, 6.6, 18.23], [-1.58, 8.25, 18.97], [-3.15, 8.25, 19.93], [-1.58, 6.6, 20.83], [-0.0, 8.25, 21.73], [-1.58, 8.25, 22.69], [-3.15, 6.6, 23.41], [-1.58, 8.24, 25.29], [-3.15, 6.6, 26.08], [-1.58, 6.55, 27.01], [-3.03, 8.2, 27.95], [-7.88, 6.6, 6.92], [-0.0, 1.65, 7.62], [-7.88, -1.65, 8.56], [-0.0, 9.9, 9.46], [-7.88, -1.65, 10.36], [-6.31, -1.65, 11.32], [-7.88, 6.6, 12.05], [0.0, 1.65, 13.87], [-7.88, 6.6, 14.62], [-6.3, 6.6, 15.66], [-7.88, -1.65, 16.41], [0.0, 0.0, 18.23], [-7.88, -1.65, 18.97], [-9.46, -1.65, 19.93], [-7.88, 6.6, 20.83], [-6.3, -1.65, 21.73], [-7.88, -1.65, 22.69], [-9.45, 6.6, 23.42], [-7.86, -1.65, 25.26], [-9.44, -3.29, 26.0], [-7.87, 6.61, 26.93], [-9.45, -1.53, 27.74], [-7.88, -0.0, 6.92], [-0.0, 4.94, 7.62], [-7.88, 1.65, 8.56], [-0.0, 3.3, 9.46], [-7.88, 1.65, 10.36], [-6.31, 1.65, 11.32], [-7.88, 0.0, 12.05], [0.0, 4.95, 13.87], [-7.88, 0.0, 14.62], [-6.3, 0.0, 15.66], [-7.88, 1.65, 16.41], [0.0, 3.3, 18.23], [-7.88, 1.65, 18.97], [-9.46, 1.65, 19.93], [-7.88, -0.0, 20.83], [-6.3, 1.65, 21.73], [-7.88, 1.65, 22.69], [-9.45, 0.0, 23.41], [-7.88, 1.65, 25.24], [-0.01, 3.31, 25.97], [-7.86, 0.03, 26.91], [-0.06, 4.82, 27.8], [-7.88, 3.3, 6.92], [-0.0, 8.24, 7.62], [-7.88, 4.95, 8.56], [-0.0, 6.6, 9.46], [-7.88, 4.95, 10.36], [-6.31, 4.95, 11.32], [-7.88, 3.3, 12.05], [0.0, 8.25, 13.87], [-7.88, 3.3, 14.62], [-6.3, 3.3, 15.66], [-7.88, 4.95, 16.41], [0.0, 6.6, 18.23], [-7.88, 4.95, 18.97], [-9.46, 4.95, 19.93], [-7.88, 3.3, 20.83], [-6.3, 4.95, 21.73], [-7.88, 4.95, 22.69], [-0.0, 6.6, 23.42], [-7.87, 4.94, 25.29], [-0.02, 6.58, 26.03], [-7.89, 3.25, 26.89], [-0.05, 8.24, 27.8], [-8.73, 5.47, 41.08], [-3.31, 6.6, 39.75], [-0.97, -0.09, 39.92], [-2.0, 4.68, 40.18], [-4.76, -1.44, 40.19], [-2.9, 1.35, 39.59], [-1.64, 7.88, 38.96], [-6.96, 6.58, 38.2], [-4.47, -0.05, 38.22], [-4.64, 5.92, 38.09], [-9.29, -2.7, 38.07], [-2.65, 8.57, 37.32], [-1.49, 5.27, 36.98], [-1.02, -0.04, 36.1], [-3.38, 6.59, 36.13], [-9.05, 4.55, 36.15], [-2.43, 1.96, 36.14], [-5.27, 7.88, 35.33], [-4.09, 4.59, 34.93], [-4.57, -0.04, 34.08], [-6.95, 6.6, 34.14], [-2.22, -0.68, 34.15], [-2.17, 7.19, 34.18], [-4.99, 5.35, 33.27], [-8.61, 5.29, 32.91], [-3.28, 6.62, 32.16], [-1.24, -0.36, 32.12], [-2.05, 4.62, 32.06], [-4.72, -1.4, 32.09], [-2.79, 1.23, 31.23], [-2.05, 7.69, 30.45], [-6.42, 6.23, 30.52], [-4.38, 0.03, 30.23], [-4.65, 6.59, 29.04], [-7.95, 6.72, 28.91], [-1.58, 0.15, 28.83], [-4.0, 2.18, 41.08], [-8.04, 0.01, 39.75], [-5.7, 3.21, 39.92], [-6.72, -1.92, 40.18], [-0.03, 5.16, 40.19], [-7.62, 4.65, 39.59], [-6.37, 1.28, 38.96], [-2.23, 3.28, 38.2], [-9.2, 3.25, 38.22], [-9.37, -0.68, 38.09], [-4.56, 3.89, 38.07], [-7.38, 1.97, 37.32], [-6.22, -1.33, 36.98], [-5.74, 3.26, 36.1], [-8.11, -0.01, 36.13], [-4.32, 1.25, 36.15], [-7.16, 5.26, 36.14], [-0.54, 4.58, 35.33], [-8.82, -2.01, 34.93], [-9.3, 3.27, 34.11], [-2.22, 3.27, 34.08], [-6.95, 2.6, 34.15], [-6.92, 0.58, 34.05], [-0.35, 1.91, 33.26], [-3.92, 1.94, 32.84], [-8.25, -0.07, 32.18], [-5.67, 3.35, 32.4], [-6.67, -2.05, 32.08], [-0.08, 5.26, 32.08], [-7.47, 4.45, 31.41], [-6.47, 0.1, 29.71], [-2.32, 3.3, 30.15], [-0.02, 6.83, 30.4], [-0.11, 3.24, 29.7], [-4.54, 3.35, 29.42], [-7.9, 3.17, 28.86]], "relaxed_positions_A": [[-4.73, -0.0, 6.92], [-6.31, 1.65, 7.62], [-4.73, 1.65, 8.56], [-6.31, -0.0, 9.46], [-4.73, 1.65, 10.36], [-3.15, 1.65, 11.32], [-4.73, 0.0, 12.05], [-6.3, 1.65, 13.87], [-4.73, 0.0, 14.62], [-3.15, 0.0, 15.66], [-4.73, 1.65, 16.41], [-6.3, 0.0, 18.23], [-4.73, 1.65, 18.97], [-6.3, 1.65, 19.93], [-4.73, 0.0, 20.83], [-3.15, 1.65, 21.73], [-4.73, 1.65, 22.69], [-6.3, -0.0, 23.42], [-4.72, 1.63, 25.25], [-6.28, 0.0, 26.07], [-4.66, -0.0, 27.0], [-6.23, 1.61, 27.85], [-4.73, 3.3, 6.92], [-6.31, 4.94, 7.62], [-4.73, 4.95, 8.56], [-6.31, 3.3, 9.46], [-4.73, 4.95, 10.36], [-3.15, 4.95, 11.32], [-4.73, 3.3, 12.05], [-6.3, 4.95, 13.87], [-4.73, 3.3, 14.62], [-3.15, 3.3, 15.66], [-4.73, 4.95, 16.41], [-6.3, 3.3, 18.23], [-4.73, 4.95, 18.97], [-6.3, 4.95, 19.93], [-4.73, 3.3, 20.83], [-3.15, 4.95, 21.73], [-4.73, 4.95, 22.69], [-6.31, 3.3, 23.41], [-4.74, 4.96, 25.22], [-6.3, 3.3, 25.99], [-4.76, 3.31, 26.84], [-6.19, 4.94, 27.85], [-4.73, 6.6, 6.92], [-6.31, -1.65, 7.62], [-4.73, 8.25, 8.56], [-6.31, 6.6, 9.46], [-4.73, -1.65, 10.36], [-3.15, 8.25, 11.32], [-4.73, 6.6, 12.05], [-6.3, -1.65, 13.87], [-4.73, 6.6, 14.62], [-3.15, 6.6, 15.66], [-4.73, -1.65, 16.41], [-6.3, 6.6, 18.23], [-4.73, 8.25, 18.97], [-6.3, -1.65, 19.93], [-4.73, 6.6, 20.83], [-3.15, 8.25, 21.73], [-4.73, -1.65, 22.69], [-6.31, 6.6, 23.42], [-4.72, 8.24, 25.29], [-6.29, 6.59, 26.04], [-4.73, 6.59, 26.86], [-6.27, -1.6, 27.85], [-1.58, -0.0, 6.92], [-3.15, 1.65, 7.62], [-1.58, 1.65, 8.56], [-3.16, -0.0, 9.46], [-1.58, 1.65, 10.36], [-0.0, 1.65, 11.32], [-1.58, 0.0, 12.05], [-3.15, 1.65, 13.87], [-1.58, 0.0, 14.62], [0.0, 0.0, 15.66], [-1.58, 1.65, 16.41], [-3.15, 0.0, 18.23], [-1.58, 1.65, 18.97], [-3.15, 1.65, 19.93], [-1.58, 0.0, 20.83], [0.0, 1.65, 21.73], [-1.58, 1.65, 22.69], [-3.15, -0.01, 23.42], [-1.59, 1.66, 25.26], [-3.15, -0.01, 26.06], [-1.55, 0.04, 26.89], [-3.2, 1.72, 27.85], [-1.58, 3.3, 6.92], [-3.15, 4.94, 7.62], [-1.58, 4.95, 8.56], [-3.16, 3.3, 9.46], [-1.58, 4.95, 10.36], [-0.0, 4.95, 11.32], [-1.58, 3.3, 12.05], [-3.15, 4.95, 13.87], [-1.58, 3.3, 14.62], [0.0, 3.3, 15.66], [-1.58, 4.95, 16.41], [-3.15, 3.3, 18.23], [-1.58, 4.95, 18.97], [-3.15, 4.95, 19.93], [-1.58, 3.3, 20.83], [0.0, 4.95, 21.73], [-1.58, 4.95, 22.69], [-3.16, 3.3, 23.41], [-1.6, 4.95, 25.28], [-3.18, 3.3, 26.01], [-1.64, 3.29, 26.96], [-3.24, 4.9, 27.85], [-1.58, 6.6, 6.92], [-3.15, 8.24, 7.62], [-1.58, 8.25, 8.56], [-3.16, 6.6, 9.46], [-1.58, 8.25, 10.36], [-0.0, 8.25, 11.32], [-1.58, 6.6, 12.05], [-3.15, 8.25, 13.87], [-1.58, 6.6, 14.62], [0.0, 6.6, 15.66], [-1.58, 8.25, 16.41], [-3.15, 6.6, 18.23], [-1.58, 8.25, 18.97], [-3.15, 8.25, 19.93], [-1.58, 6.6, 20.83], [0.0, 8.25, 21.73], [-1.58, 8.25, 22.69], [-3.15, 6.6, 23.42], [-1.58, 8.24, 25.29], [-3.14, 6.6, 26.07], [-1.59, 6.56, 27.04], [-3.09, 8.18, 27.95], [-7.88, 6.6, 6.92], [-0.0, 1.65, 7.62], [-7.88, -1.65, 8.56], [-0.0, 9.9, 9.46], [-7.88, -1.65, 10.36], [-6.31, -1.65, 11.32], [-7.88, 6.6, 12.05], [0.0, 1.65, 13.87], [-7.88, 6.6, 14.62], [-6.3, 6.6, 15.66], [-7.88, -1.65, 16.41], [0.0, 0.0, 18.23], [-7.88, -1.65, 18.97], [-9.46, -1.65, 19.93], [-7.88, 6.6, 20.83], [-6.3, -1.65, 21.73], [-7.88, -1.65, 22.69], [-9.46, 6.59, 23.42], [-7.86, -1.64, 25.27], [-9.44, -3.29, 26.0], [-7.87, 6.61, 26.94], [-9.45, -1.57, 27.79], [-7.88, -0.0, 6.92], [-0.0, 4.94, 7.62], [-7.88, 1.65, 8.56], [-0.0, 3.3, 9.46], [-7.88, 1.65, 10.36], [-6.31, 1.65, 11.32], [-7.88, 0.0, 12.05], [0.0, 4.95, 13.87], [-7.88, 0.0, 14.62], [-6.3, 0.0, 15.66], [-7.88, 1.65, 16.41], [0.0, 3.3, 18.23], [-7.88, 1.65, 18.97], [-9.46, 1.65, 19.93], [-7.88, 0.0, 20.83], [-6.3, 1.65, 21.73], [-7.88, 1.65, 22.69], [-9.46, 0.0, 23.42], [-7.89, 1.63, 25.26], [-0.01, 3.3, 26.02], [-7.86, 0.02, 26.96], [-0.04, 4.84, 27.83], [-7.88, 3.3, 6.92], [-0.0, 8.24, 7.62], [-7.88, 4.95, 8.56], [-0.0, 6.6, 9.46], [-7.88, 4.95, 10.36], [-6.31, 4.95, 11.32], [-7.88, 3.3, 12.05], [0.0, 8.25, 13.87], [-7.88, 3.3, 14.62], [-6.3, 3.3, 15.66], [-7.88, 4.95, 16.41], [0.0, 6.6, 18.23], [-7.88, 4.95, 18.97], [-9.46, 4.95, 19.93], [-7.88, 3.3, 20.83], [-6.3, 4.95, 21.73], [-7.88, 4.95, 22.69], [0.0, 6.6, 23.43], [-7.87, 4.94, 25.3], [-0.03, 6.58, 26.05], [-7.88, 3.23, 26.91], [-0.04, 8.24, 27.82], [-8.72, 5.51, 41.19], [-3.3, 6.64, 39.86], [-0.95, -0.06, 40.03], [-1.98, 4.72, 40.29], [-4.74, -1.4, 40.31], [-2.88, 1.39, 39.7], [-1.63, 7.91, 39.07], [-6.95, 6.62, 38.31], [-4.46, -0.02, 38.33], [-4.63, 5.95, 38.2], [-9.28, -2.67, 38.18], [-2.64, 8.6, 37.43], [-1.48, 5.3, 37.09], [-1.0, -0.01, 36.21], [-3.36, 6.62, 36.24], [-9.04, 4.58, 36.26], [-2.41, 2.0, 36.25], [-5.25, 7.92, 35.44], [-4.08, 4.62, 35.04], [-4.59, 0.01, 34.18], [-6.94, 6.62, 34.24], [-2.18, -0.65, 34.25], [-2.15, 7.22, 34.28], [-4.98, 5.37, 33.38], [-8.61, 5.31, 32.97], [-3.28, 6.61, 32.24], [-1.18, -0.3, 32.19], [-2.03, 4.64, 32.18], [-4.72, -1.39, 32.24], [-2.75, 1.25, 31.33], [-2.02, 7.72, 30.6], [-6.41, 6.26, 30.66], [-4.39, 0.06, 30.46], [-4.65, 6.6, 29.23], [-7.95, 6.71, 29.0], [-1.58, 0.1, 28.9], [-3.99, 2.21, 41.19], [-8.02, 0.04, 39.86], [-5.68, 3.24, 40.03], [-6.71, -1.88, 40.29], [-0.01, 5.19, 40.31], [-7.61, 4.69, 39.7], [-6.36, 1.32, 39.07], [-2.22, 3.32, 38.31], [-9.18, 3.28, 38.33], [-9.35, -0.65, 38.2], [-4.55, 3.93, 38.18], [-7.37, 2.0, 37.43], [-6.21, -1.3, 37.09], [-5.73, 3.29, 36.21], [-8.09, 0.02, 36.24], [-4.31, 1.28, 36.26], [-7.14, 5.3, 36.25], [-0.53, 4.62, 35.44], [-8.8, -1.98, 35.04], [-9.28, 3.29, 34.19], [-2.18, 3.28, 34.19], [-6.94, 2.62, 34.27], [-6.94, 0.6, 34.15], [-0.32, 1.95, 33.36], [-3.93, 1.97, 32.92], [-8.26, -0.12, 32.0], [-5.7, 3.36, 32.49], [-6.68, -2.02, 32.2], [-0.05, 5.26, 32.17], [-7.46, 4.46, 31.47], [-6.43, 0.07, 29.76], [-2.3, 3.3, 30.3], [-0.04, 6.77, 30.43], [-0.13, 3.24, 29.77], [-4.42, 3.33, 29.45], [-7.87, 3.21, 28.92]], "largest_force_eV_per_A": 0.058}, "notes_on_the_results": {"warnings": ["The joined cell has rearranged, moving an atom of S in CuS₂ by 1.8 Å, and another search could end elsewhere.", "The crystals have begun to react or mix, and the values include that. These atoms have lost at least half of their shortest bonds to their own crystal, and are bonded to the other: 5 S of CuS₂ (from S to Nb) and 3 S of CuS₂ (from S to B)."]}, "run_times": ["structure search with the learned potential PET-MAD and D3 (270 atoms): 472 s on 16 vCPUs (Intel Xeon).", "r²SCAN+rVV10 relaxation of a slab in our DFT code, 5 runs (72 to 270 atoms): 51 to 1,334 s each on 16 vCPUs (Intel Xeon).", "r²SCAN+rVV10 single point of a slab in our DFT code, 2 runs (270 atoms): 477 to 535 s each on 60 vCPUs (AMD EPYC).", "r²SCAN+rVV10 single point of a slab in our DFT code, 3 runs (72 to 198 atoms): 78 to 533 s each on 16 vCPUs (Intel Xeon)."]}